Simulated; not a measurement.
{"formula": "PbLuAuS3", "space_group": "Cmcm", "property": "electric field gradients and quadrupole couplings", "method": {"name": "r²SCAN", "program": "dft", "known_error": "These runs use's own PAW data, which differ from the ground state's."}, "notes": ["The gradients are for atoms at rest. Vzz is the tensor's principal value of largest size. A coupling is the size of eQVzz/h, for the isotope's tabulated quadrupole moment Q (Stone, IAEA, INDC(NDS)-0833, 2021). A site's number counts its element's sites in the structure's order.", "Spin–orbit coupling is left out, which can move the gradients at and beside Pb, Lu and Au. In our tests it moved some heavy elements' by next to nothing, and Bi's in Bi₂Se₃ by over half.", "We haven't compared a gradient at Pb with measurement, so the known error doesn't cover it.", "The remaining notes are on the crystal's structure and ground state.", "Without spin–orbit coupling, the gap in r²SCAN of a compound of Pb, Bi or Po can be far wider than the real one, as it is in PbTe and Bi₂Te₃.", "With spin–orbit coupling a gap in r²SCAN is usually too narrow, so it needn't be nearer the real one than the gap without."], "values": {"sites": {"Pb": {"Vzz_1e21_V_per_m2": 27.5, "asymmetry": 0.33}, "Lu": {"Vzz_1e21_V_per_m2": 10.5, "asymmetry": 0.03, "isotope": "175Lu", "quadrupole_coupling_size_MHz": 888, "highest_NQR_line_MHz": 190}, "Au": {"Vzz_1e21_V_per_m2": -49.2, "asymmetry": 0.02, "Vzz_axis": "along c (towards a neighbouring S)", "isotope": "197Au", "quadrupole_coupling_size_MHz": 651, "highest_NQR_line_MHz": 326}, "S1": {"Vzz_1e21_V_per_m2": -4.6, "asymmetry": 0.01, "isotope": "33S", "quadrupole_coupling_size_MHz": 7.71, "highest_NQR_line_MHz": 3.86}, "S2": {"Vzz_1e21_V_per_m2": 10.9, "asymmetry": 0.11, "isotope": "33S", "quadrupole_coupling_size_MHz": 18.3, "highest_NQR_line_MHz": 9.18}}}, "structure": {"cell": {"a": 4.016, "b": 14.26, "c": 10.255}, "sites": [["Pb", "4c", 0, 0.3079, 0.25], ["Lu", "4a", 0, 0, 0], ["Au", "4c", 0, 0.6419, 0.25], ["S", "4c", 0, 0.9447, 0.25], ["S", "8f", 0, 0.3735, 0.5253]], "relaxed_in": "r²SCAN", "starting_structure": "a calculated one from the Open Quantum Materials Database"}, "ground_state": {"method": "r²SCAN", "program": "dft", "energy_above_hull_meV_per_atom": 28, "magnetic_order": "none"}, "notes_on_the_results": {"notes": ["By Löwdin's projections in the DFT code, Au's d orbitals hold 9.62 electrons, and dxy + dx²−y² − (dxz + dyz)/2 − dz² is +0.22, with z along the axis of Vzz. These counts move charge from anions to cations, so they compare only between sites with like neighbours, and to about 0.03 electron. A positive imbalance makes Vzz more positive, but uneven p orbitals, which aren't counted, often outweigh it.", "The gradient at Au is less sure than the known error says. Those of linear gold(I) were 11 to 38% too small, and those of square-planar gold(III) up to 1.9 mm/s off, most of all where the measured one is near zero."]}, "run_times": {"this_property": ["r²SCAN single point with electric field gradients (12 atoms, 144 k-points): 18 s on 4 vCPUs (Intel Xeon).", "r²SCAN single point (12 atoms, 144 k-points): 47 s on 4 vCPUs (Intel Xeon).", "Together these used 4.3 vCPU-minutes."]}}